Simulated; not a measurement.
{"formula": "Li4Cr2Si3O10", "space_group": "C2/c", "property": "relaxed structure and formation energy", "method": {"name": "r²SCAN+U (U = 1 eV on Cr)", "program": "dft", "known_error": "On oxides and halides with a U in our tests, it missed measured formation enthalpies by 0.03 eV per atom and volumes by 1% on average. Its competing phases and elements may have used any of our builds. Put on one zero, their energies agreed within 0.13 meV per atom in nine of ten, but about one magnetic run in fifty ended in another state."}, "notes": ["A learned potential took the relaxation's first steps, and DFT finished it. No distortion of lower symmetry was looked for, except any that an order of spins or orbitals brings, so the crystal may be unstable against one.", "The hull is built from a list of measured and predicted phases of these elements, in the same method. Most of those were relaxed by a learned potential and then loosely by DFT, which in a few left the potential's cell as it was.", "The energies of the metals with a U, and of O₂, F₂ and Cl₂, each have a shift that is fitted to measured formation enthalpies.", "A label such as Li1 counts that element's sites, in the structure's order.", "The formation energy is relative to bcc Li, Cr's fitted energy, diamond Si and O₂'s fitted energy.", "Its gap is called direct or indirect in the zone of the magnetic cell, which is twice as large as the crystal's primitive cell and folds its bands.", "In our tests on oxides, the gap in r²SCAN with a U missed measured ones by 0.5 eV on average, and was about as often too wide as too narrow.", "r²SCAN+U can choose the wrong magnetic order, or give one to a crystal that really has none."], "caution": "Some of these results are doubtful; see the notes after them.", "values": {"formation_energy_eV_per_atom": -2.62, "energy_above_hull_meV_per_atom": 67, "band_gap_eV": 2.45, "gap_is_direct": false, "least_direct_gap_eV": 2.5, "density_g_per_cm3": 3.02, "volume_Å3_per_atom": 10.88, "magnetic_order": "antiferromagnetic", "kind_of_order_is_decided_in_this_method": true, "net_moment_μB_per_formula_unit": 0.0, "dimensions_of_bonding": 3, "is_polar": false, "nearest_neighbours_Å": {"Si–O": 1.6, "Li–O": 1.89, "Cr–O": 2.04}, "neighbours": {"Li1": "5 O (4 at 1.97 to 2.23 and 1 at 2.57 Å)", "Li2": "4 O (3 at 1.89 to 1.95 and 1 at 2.21 Å) [LiO₄, with angles of 92 to 117°]", "Cr": "5 O (4 at 2.04 to 2.09 and 1 at 2.37 Å)", "Si1 and Si2": "4 O at 1.60 to 1.67 Å [SiO₄ tetrahedron, angles 103 to 117°]", "O1": "1 Si at 1.64 Å, 2 Cr at 2.04 and 2.09 Å and 1 Li at 2.21 Å", "O2": "2 Si at 1.64 and 1.67 Å (127° apart) and 2 Li at 2.23 and 2.57 Å", "O3 and O4": "1 Si at 1.60 to 1.63 Å, 2 Li at 1.95 to 2.11 Å and 1 Cr at 2.06 to 2.07 Å", "O5": "1 Si at 1.60 Å, 2 Li at 1.89 and 1.93 Å and 1 Cr at 2.37 Å"}, "shortest_distances_of_other_pairs_Å": {"Li–Li": 2.53, "Li–Si": 2.73, "Li–Cr": 2.83, "Si–Si": 2.96, "Cr–Si": 3.02, "Cr–Cr": 3.15}, "lowest_mixture_of_other_formulas": [{"formula": "Li2SiO3", "space_group": "Cmc2_1", "share_of_atoms": 0.526, "formation_energy_eV_per_atom": -2.808, "structure_is_from": "the Materials Project"}, {"formula": "LiCrSi2O6", "space_group": "C2/c", "share_of_atoms": 0.351, "formation_energy_eV_per_atom": -2.85}, {"formula": "Cr2O3", "space_group": "R-3c", "share_of_atoms": 0.088, "formation_energy_eV_per_atom": -2.375, "structure_is_from": "the Materials Project"}, {"formula": "Cr", "share_of_atoms": 0.035}], "energy_above_that_mixture_meV_per_atom": 67}, "structure": {"cell": {"a": 9.158, "b": 5.549, "c": 16.465, "beta": 98.73}, "sites": [["Li", "8f", 0.1984, 0.1291, 0.2258], ["Li", "8f", 0.247, 0.4176, 0.4475], ["Cr", "8f", 0.0849, 0.3893, 0.0819], ["Si", "4e", 0, 0.6131, 0.25], ["Si", "8f", 0.0621, 0.0924, 0.9012], ["O", "8f", 0.0623, 0.3336, 0.9583], ["O", "8f", 0.1024, 0.2029, 0.8129], ["O", "8f", 0.1019, 0.0299, 0.1156], ["O", "8f", 0.1152, 0.4609, 0.2062], ["O", "8f", 0.1927, 0.0892, 0.435]], "relaxed_in": "r²SCAN+U (U = 1 eV on Cr)", "before_relaxation": {"source": "a calculated one from the Materials Project", "space_group": "C2/c", "cell": {"a": 9.295, "b": 5.581, "c": 16.71, "beta": 99.44}, "sites": [["Li", "8f", 0.1912, 0.1072, 0.2295], ["Li", "8f", 0.2476, 0.4178, 0.4477], ["Cr", "8f", 0.0896, 0.3889, 0.0832], ["Si", "4e", 0, 0.611, 0.25], ["Si", "8f", 0.061, 0.0948, 0.9013], ["O", "8f", 0.0661, 0.3381, 0.9579], ["O", "8f", 0.1007, 0.2003, 0.8128], ["O", "8f", 0.1037, 0.0235, 0.116], ["O", "8f", 0.1161, 0.4565, 0.2085], ["O", "8f", 0.1894, 0.0919, 0.4347]]}}, "notes_on_the_results": {"notes": ["Through its 5 O, Li1 shares edges with 2 Li, 1 Cr and 1 Si, and corners with 1 Li (Li–O–Li 109°), 1 Cr and 5 Si. Through its 4 O, Li2 shares edges with 1 Li and 1 Cr, and corners with 1 Li (Li–O–Li 109°), 3 Cr and 4 Si. Through its 5 O, Cr shares edges with 2 Li and 1 Cr, and corners with 4 Li and 5 Si. Through its 4 O, Si1 shares edges with 2 Li, and corners with 4 Li, 2 Cr and 2 Si (Si–O–Si 127°). Through its 4 O, Si2 shares corners with 7 Li, 4 Cr and 1 Si (Si–O–Si 127°).", "No other structure of this formula was found to lie lower.", "The lowest calculated mixture of competing phases rests on the fitted energy of Cr, with which that metal's compounds are usually off by 0.1 eV for each of its atoms, and seldom by over 0.3. Alloys and other metal-rich compounds of Cr are left out in r²SCAN+U, and one of them might lower the mixture.", "Occupations of the d shells' natural orbitals, out of 1 for each spin, with U = 1 eV on Cr: Cr, majority 0.99 × 3, 0.96, 0.22 and minority 0.15, 0.07, 0.05 × 2, 0.04.", "The electrons with a U may settle in several states, and this is the lowest that a search found in this cell."]}, "run_times": {"relaxation_and_ground_state": ["The learned potential PET-OMat, first guess at the structure, which DFT may not use (38 atoms): 12 s on 4 vCPUs (AMD EPYC).", "r²SCAN+U single point, 15 runs (spin-polarised): from 16 s (38 atoms, 16 k-points, light settings) to 2.0 min (38 atoms, 120 k-points) on 4 vCPUs, summing to 9.8 min.", "r²SCAN+U single point, 3 runs (76 atoms, spin-polarised): from 13 s (8 k-points, light settings) to 60 s (60 k-points) on 16 vCPUs, summing to 91 s.", "r²SCAN+U single point (38 atoms, 98 k-points, spin-polarised): 4 s on one H100 GPU.", "r²SCAN+U search for the lowest filling of the orbitals, 2 runs (spin-polarised, light settings): 78 s (38 atoms, 9 k-points) and 1.8 min (76 atoms, 4 k-points) on 4 vCPUs (Intel Xeon).", "r²SCAN+U relaxation, 2 runs (spin-polarised, 7 steps): 18 s (38 atoms, 24 k-points) and 25 s (76 atoms, 12 k-points) on 16 vCPUs (AMD EPYC).", "r²SCAN+U single point with band energies (76 atoms, 60 k-points, bands at 48 k-points, spin-polarised): 6 s on one H100 GPU.", "r²SCAN+U single point with band energies (76 atoms, 60 k-points, bands at 23 k-points, spin-polarised): 56 s on 16 vCPUs (AMD EPYC).", "Together these used 1.7 vCPU-hours and 10 s of an H100."]}}